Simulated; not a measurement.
{"reaction": "[NbO(OH)₃(H₂O)₂] + HSO₄⁻ + H⁺ ⇌ [Nb(SO₄)(OH)₃(H₂O)₂] + H₂O", "what": "Exchange of hydroxide, oxide or water for HSO₄⁻, and a proton, to give Nb(V) with 1 × sulfate, at a net charge of 0", "ligand": {"name": "sulfate", "as_a_neutral_molecule": "H₂SO₄", "SMILES_without_its_movable_protons,_and_with_its_donors_numbered": "[O-:1]S([O-:2])(=[O:3])=[O:4]"}, "about": "An equilibrium in water at 25 °C and infinite dilution, of the sort that decides what wet etches, cleans and polishes dissolve and keep in solution. A complex here has one central atom, and is given in its lowest form found, with whatever number of bound waters that has. Ions and ligands are crossed to fill series, so many of these species would really precipitate, polymerise or react further, or form too slowly to be seen, and none of that is considered.", "series": ["Exchange of hydroxide, oxide or water for HSO₄⁻, and a proton, to give M(V) with 1 × sulfate, at a net charge of 0", "Exchange of hydroxide, oxide or water for L, with a charge of −1, and a proton, to give Nb(V) with 1 × L, at a net charge of 0", "Exchange of hydroxide, oxide or water for HSO₄⁻, and a proton, to give Nb(V) with n × sulfate, at a net charge of 0", "Exchange of hydroxide, oxide or water for HSO₄⁻, and a proton, to give Nb(V) with 1 × sulfate, at a net charge of q"], "method": {"solvent": "There are two models of the water, both inside a continuum. The fuller one gives each solute 12 explicit outer waters, beyond any that are bound to its centre. The other has no outer waters. The continuum has no hydrogen bonds, and hydrates small or highly charged ions too weakly, so without outer waters a reaction that neutralises charge is often too favourable by many powers of ten.", "structures": "The learned potential OrbMol-v2, with a cheap continuum and corrections from DFT, searched the number of bound waters, the donors, the protons' places, the shape and the conformation. The lowest forms were then relaxed in B3LYP-D4 by PySCF, in C-PCM water with SMD's radii, with def2-SVP on H to F, def2-TZVP on heavier atoms (less the main groups' f functions), and diffuse functions on N, chalcogens and halogens. They were ranked by their free energy in ωB97M-V, the main method, less 8 kJ/mol for each bound water, which is our estimate of its gain from outer waters. The lowest was given outer waters, as were any close second and any likely form with one or two more bound waters, which may last only among outer ones. The lowest of those was then taken, by that method and the potential's vibrations, or by DFT's own where those were in doubt. It's used in every method. The model with no outer waters uses the form from which that cluster was begun, which needn't be its own lowest. Except under its clusters, a species is described below as it is with no outer waters.", "outer_waters": "The learned potential searched about 250 arrangements of the outer waters on that form, and B3LYP-D4 relaxed the whole of the likeliest cluster in which the solute keeps its protons and ligands. Its vibrations are from one-sided differences of DFT's forces, less the potential's estimate of their anharmonic error. A solute X has the chemical potential of X(H₂O)₁₂, less that of (H₂O)₁₂ at a twelfth of the liquid's concentration. One minimum so stands for the liquid's many arrangements. Bound waters may come off as it relaxes, which leaves more than 12 outer ones, and those further ones are subtracted at water's own chemical potential. The solute's conformation isn't searched again among the waters, so it may keep an inner hydrogen bond that they would really open. A free ligand, or an ion with only water's ligands, usually has the mean of two or three independent searches. Any CCSD(T) value with outer waters is ωB97M-V's, plus what CCSD(T) changes in the reaction without them, in which each proton is for this counted as H₃O⁺ less H₂O. There is none if a species has another form among the waters.", "free_energies": "All methods share the terms for nuclear motion: a rigid rotor with B3LYP-D4's unscaled harmonic vibrations, from differences of its forces, with Grimme's free-rotor entropy for modes under about 100 cm⁻¹. Small imaginary wavenumbers, which waters' nearly free turns often give, count as real. The terms include the spin's multiplicity and the symmetry number, which for a complex and its clusters is that of its donors on the nearest ideal polyhedron, halved if it's chiral and its ligand isn't. A linear complex has the whole molecule's, if that is larger. Other forms, conformers and orbital degeneracy aren't counted. Solutes are at 1 mol/L, and water is the pure liquid.", "stand_ins": "So it searched again, with a closed-shell element standing in for the centre, for the outer waters of [NbO(OH)₃(H₂O)₂], and for the outer waters of [Nb(SO₄)(OH)₃(H₂O)₂]. DFT relaxed both results with the real element, and the second was taken if it was clearly lower or a new form.", "energies": "Final energies are single points by PySCF, in the def2-TZVPD basis with density fitting, in SMD's continuum of water at 25 °C, with SMD18's radii for Br and I and at least 2 Å for each metal. Elements past Kr have def2's scalar-relativistic core potentials, and there is no other relativity, no spin–orbit coupling and no counterpoise correction. The second continuum is C-PCM, with 1.2 times the van der Waals radii (1.32 Å for H, and at least 2.4 Å for metals) and no surface tensions. The values in a vacuum are on the same structures. There most ions with two or more negative charges don't bind their last electrons, which only the basis holds in. CCSD(T) is a composite estimate of its basis limit in a vacuum, with ωB97M-V's solvation energy added: Hartree–Fock in quadruple zeta, MP2's correlation extrapolated from triple and quadruple zeta (both by PySCF), and Psi4's DLPNO-CCSD(T) less its local MP2 in triple zeta, with its normal cut-offs, but for a tight one on pairs and looser ones on triples. The bases are jun-cc-pV(n+d)Z for H, B to F and Al to Cl, cc-pwCVnZ for the d block, and aug-cc-pwCVnZ less its highest diffuse shell for the heavier p block, with core potentials from Cu on. The d block's outer cores and the heavier p block's d shells are correlated, and other cores are frozen. On 14 small reactions of ours, the local approximation was 0.014 eV (0.6% of their mean size) from canonical CCSD(T) on average, and at most 0.04 eV (3%), and bound every complex a little too weakly. The local approximation can err more for a metal's oxo ions than for other species. On seven such reactions it was within 0.04 eV of canonical CCSD(T) for four, and off by 1.0, 2.2 and 2.3 powers of ten for the rest, the last being for HMnO₄'s pKa with no outer waters, which it puts at −2.0 against the canonical −4.3 (about 50% off).", "water": "With outer waters, a water molecule's chemical potential is the step from (H₂O)₁₂ to (H₂O)₁₃, by the means of about 16 searches of each. Without them, it's that of one molecule in the continuum, at 55.34 mol/L.", "protons": "With outer waters, the proton's chemical potential is calculated, as the step from (H₂O)₁₂ to H⁺(H₂O)₁₂. Without them it isn't calculated: its hydration free energy is −1112.5 kJ/mol, which Tissandier and colleagues derived from measurements (as given by Kelly, Cramer and Truhlar, J. Phys. Chem. B 111, 408).", "properties": "Charges, spins and Wiberg's bond orders are of ωB97M-V's orbitals in SMD, in intrinsic atomic orbitals that are built on the free atoms' Hartree–Fock orbitals. The frontier levels are that calculation's too, where the lowest empty one is often a diffuse state, and the dipole is about the centre of mass.", "tests": "Of 464 species that were searched again with twice the starts, 13 came out over 14 kJ/mol lower with outer waters, which is 2.5 powers of ten in a constant, and 13 as much higher. The largest fall was 25 kJ/mol. Of 925 searches of outer waters on ions that had several, 1 ended over 25 kJ/mol above their middle one, or the lower of two. Such a stray is left out, but wouldn't be noticed in a complex with a ligand, which nearly always has only one. In 189 reactions with no outer waters, ωB97M-V/def2-QZVPPD was 2.9 kJ/mol from the main method on average (4.2% of their free energies' mean size). In 189 reactions with no outer waters, ωB97M-V by Psi4 was 0.9 kJ/mol from the main method on average (1.3% of their free energies' mean size).", "runs": "The runs below include those on rival forms, whose warnings needn't apply to the forms that are used."}, "results": [{"model": "with 12 outer waters", "equation": "[NbO(OH)₃(H₂O)₂] + HSO₄⁻ + H⁺ ⇌ [Nb(SO₄)(OH)₃(H₂O)₂] + H₂O", "known_error": "We found too few measured constants of this sort to check it. As a rough guide, this is the check of our binding constants. Against 553 binding constants that were measured, or follow from measured constants, ωB97M-V's values with 12 outer waters were 2.5 powers of ten off on average (50% of their mean size), with a mean error of +1.8.", "scatter": "Independent searches of one solute's outer waters scatter by about 6 kJ/mol, which here is a standard deviation of about 1.4 in the value.", "log₁₀ K of exchange": {"ωB97M-V": 4.5, "PBE0-D3(BJ)": 4.7, "r²SCAN-D4": 3.7}}, {"model": "with no outer waters", "equation": "[NbO(OH)₃(H₂O)₂] + HSO₄⁻ + H⁺ ⇌ [Nb(SO₄)(OH)₃(H₂O)₂] + H₂O", "known_error": "We found too few measured constants of this sort to check it. As a rough guide, this is the check of our binding constants. Against 553 binding constants that were measured, or follow from measured constants, ωB97M-V's values with no outer waters were 9.3 powers of ten off on average (185% of their mean size), with a mean error of +9.3.", "log₁₀ K of exchange": {"PBE0-D3(BJ)": 4.5, "r²SCAN-D4": 3.9, "LC-ωPBE-D3(BJ)": 4.3}, "in_another_continuum": {"ωB97M-V in C-PCM": 1.2}}], "free_energy's_parts_kJ_per_mol": {"ωB97M-V energy in a vacuum": -1402.9, "ωB97M-V SMD solvation": 215.8, "the protons' cited hydration": 1112.5, "B3LYP-D4 nuclear motion, with spin and symmetry": 70.6, "total with no outer waters": -3.9, "ωB97M-V change to the model with outer waters": -21.7, "total with 12 outer waters": -25.6}, "second_search": {"about": "The species were searched again, with twice the starts and other random numbers, and their outer waters once more. The record's other values are the first search's.", "equation": "[NbO(OH)₃(H₂O)₂] + HSO₄⁻ + H⁺ ⇌ [NbO(SO₄)(OH)(H₂O)₃] + H₂O", "ωB97M-V's log₁₀ K of exchange": {"with 12 outer waters": 3.2, "with no outer waters": 2.1}, "ωB97M-V_free_energy_above_the_first_search's_form_with_no_outer_waters_kJ_per_mol": {"[NbO(OH)₃(H₂O)₂]": 0.4, "HSO₄⁻": 0.0, "[Nb(SO₄)(OH)₃(H₂O)₂]": -7.8}}, "species": [{"species": "[NbO(OH)₃(H₂O)₂]", "spin": "singlet", "coordination_number": 6, "shape": "distorted octahedral", "opposite_each_other": ["H₂O and O", "H₂O and OH"], "bonds_to_the_centre": [{"donor": "O", "B3LYP-D4_lengths_Å": [1.738], "ωB97M-V_bond_orders": [1.81]}, {"donor": "OH", "B3LYP-D4_lengths_Å": [1.953, 1.971, 1.981], "ωB97M-V_bond_orders": [0.82, 0.78, 0.74]}, {"donor": "H₂O", "B3LYP-D4_lengths_Å": [2.306, 2.452], "ωB97M-V_bond_orders": [0.26, 0.17]}], "ωB97M-V_charges_e": {"Nb": 1.81, "OH, on average": -0.46, "O": -0.71, "H₂O, on average": 0.14}, "most_positive_proton": {"on": "O", "ωB97M-V_charge_e": 0.436, "B3LYP-D4_bond_length_Å": 0.971}, "ωB97M-V_levels_eV": {"highest filled": -10.739, "lowest empty": 0.61}, "ωB97M-V_dipole_D": 14.26, "ωB97M-V_SMD_solvation_energy_kJ_per_mol": -180.0, "CCSD_T1_diagnostic": 0.0206, "B3LYP-D4_zero_point_energy_kJ_per_mol": 235.9, "symmetry_number": 1, "searched": {"relaxations by the learned potential": 264, "constitutions ranked by DFT": 18, "forms that DFT began to relax": 6}, "other_forms": [{"form": "[NbO(OH)₃(H₂O)]", "spin": "singlet", "shape": "trigonal bipyramidal", "donors": {"O": 1, "OH": 3, "H₂O": 1}, "free_energy_above_it_with_no_outer_waters_kJ_per_mol": {"ωB97M-V": -0.7, "PBE0-D3(BJ)": -6.0, "r²SCAN-D4": 1.4, "LC-ωPBE-D3(BJ)": -3.2}}, {"form": "[NbO(OH)₃]", "spin": "singlet", "shape": "tetrahedral", "donors": {"OH": 3, "O": 1}, "free_energy_above_it_with_no_outer_waters_kJ_per_mol": {"ωB97M-V": -1.9, "PBE0-D3(BJ)": -12.2, "r²SCAN-D4": 1.2, "LC-ωPBE-D3(BJ)": -9.0}}], "forms_compared_with_outer_waters": {"about": "Each is from its own search, and as DFT left it. Their free energies are by ωB97M-V and the learned potential's vibrations, and are unsure by about 10 kJ/mol. ", "forms": [{"form": "[NbO(OH)₃(H₂O)₂]", "spin": "singlet", "shape": "octahedral", "donors": {"OH": 3, "O": 1, "H₂O": 2}, "free_energy_kJ_per_mol": 0}, {"form": "[NbO(OH)₃(H₂O)]", "spin": "singlet", "shape": "trigonal bipyramidal", "donors": {"OH": 3, "O": 1, "H₂O": 1}, "free_energy_kJ_per_mol": 29}]}, "its_clusters_with_outer_waters": [{"hydrogen_bonds_given_to_the_outer_waters": 7, "hydrogen_bonds_taken_from_them": 5, "ωB97M-V_charge_on_them_e": 0.13, "B3LYP-D4_bonds_to_the_centre_Å": {"O": [1.759], "OH": [1.932, 1.984, 1.989], "H₂O": [2.206, 2.498]}, "ωB97M-V_chemical_potential_less_that_with_no_outer_waters_kJ_per_mol": -8.4}, {"hydrogen_bonds_given_to_the_outer_waters": 7, "hydrogen_bonds_taken_from_them": 6, "ωB97M-V_charge_on_them_e": 0.07, "B3LYP-D4_bonds_to_the_centre_Å": {"O": [1.76], "OH": [1.939, 1.961, 2.013], "H₂O": [2.227, 2.421]}, "ωB97M-V_chemical_potential_less_that_with_no_outer_waters_kJ_per_mol": 0.2}]}, {"species": "HSO₄⁻", "spin": "singlet", "the_ligands'_movable_protons_are_on": {"sulfuryl O": 1}, "most_positive_proton": {"on": "O", "ωB97M-V_charge_e": 0.426, "B3LYP-D4_bond_length_Å": 0.975}, "ωB97M-V_most_negative_donor's_charge_e": -1.05, "ωB97M-V_levels_eV": {"highest filled": -10.128, "lowest empty": 0.955}, "ωB97M-V_dipole_D": 4.09, "ωB97M-V_SMD_solvation_energy_kJ_per_mol": -285.1, "CCSD_T1_diagnostic": 0.0152, "B3LYP-D4_zero_point_energy_kJ_per_mol": 70.0, "symmetry_number": 1, "searched": {"relaxations by the learned potential": 176, "constitutions ranked by DFT": 1, "forms that DFT began to relax": 2}, "its_clusters_with_outer_waters": [{"hydrogen_bonds_given_to_the_outer_waters": 1, "hydrogen_bonds_taken_from_them": 7, "ωB97M-V_charge_on_them_e": -0.15, "ωB97M-V_chemical_potential_less_that_with_no_outer_waters_kJ_per_mol": 0.4}, {"hydrogen_bonds_given_to_the_outer_waters": 1, "hydrogen_bonds_taken_from_them": 5, "ωB97M-V_charge_on_them_e": -0.09, "ωB97M-V_chemical_potential_less_that_with_no_outer_waters_kJ_per_mol": -2.5}, {"hydrogen_bonds_given_to_the_outer_waters": 1, "hydrogen_bonds_taken_from_them": 6, "ωB97M-V_charge_on_them_e": -0.1, "ωB97M-V_chemical_potential_less_that_with_no_outer_waters_kJ_per_mol": -0.9}]}, {"species": "[Nb(SO₄)(OH)₃(H₂O)₂]", "spin": "singlet", "coordination_number": 6, "shape": "distorted octahedral", "opposite_each_other": ["H₂O and OH", "H₂O and OH", "OH and sulfuryl O of SO₄"], "bonds_to_the_centre": [{"donor": "sulfuryl O of SO₄", "B3LYP-D4_lengths_Å": [1.999], "ωB97M-V_bond_orders": [0.67]}, {"donor": "OH", "B3LYP-D4_lengths_Å": [1.873, 1.876, 1.882], "ωB97M-V_bond_orders": [1.06, 1.05, 1.02]}, {"donor": "H₂O", "B3LYP-D4_lengths_Å": [2.224, 2.249], "ωB97M-V_bond_orders": [0.34, 0.31]}], "ωB97M-V_charges_e": {"Nb": 1.93, "SO₄": -1.36, "H₂O, on average": 0.14, "OH, on average": -0.28}, "most_positive_proton": {"on": "O", "ωB97M-V_charge_e": 0.441, "B3LYP-D4_bond_length_Å": 0.971}, "ωB97M-V_levels_eV": {"highest filled": -10.456, "lowest empty": -0.049}, "ωB97M-V_dipole_D": 17.84, "ωB97M-V_SMD_solvation_energy_kJ_per_mol": -218.5, "CCSD_T1_diagnostic": 0.02, "B3LYP-D4_zero_point_energy_kJ_per_mol": 276.3, "symmetry_number": 1, "searched": {"relaxations by the learned potential": 660, "constitutions ranked by DFT": 82, "forms that DFT began to relax": 18}, "other_forms": [{"form": "[NbO(SO₄)(OH)(H₂O)₃]", "spin": "singlet", "shape": "pentagonal bipyramidal", "donors": {"sulfuryl O of SO₄": 2, "OH": 1, "H₂O": 3, "O": 1}, "free_energy_above_it_with_no_outer_waters_kJ_per_mol": {"ωB97M-V": -7.2, "PBE0-D3(BJ)": 4.4, "r²SCAN-D4": 5.3, "LC-ωPBE-D3(BJ)": -2.2}}, {"form": "[NbO(SO₄)(OH)(H₂O)₃]", "spin": "singlet", "shape": "octahedral", "donors": {"sulfuryl O of SO₄": 1, "H₂O": 3, "OH": 1, "O": 1}, "free_energy_above_it_with_no_outer_waters_kJ_per_mol": {"ωB97M-V": 3.4, "PBE0-D3(BJ)": 7.1, "r²SCAN-D4": 12.1, "LC-ωPBE-D3(BJ)": 4.6}}], "B3LYP-D4_harmonic_wavenumbers_cm⁻¹": "30 66 91 116 138 151 170 180 196 214 225 237 257 265 271 292 299 322 334 372 381 410 445 448 505 564 574 608 638 652 691 703 715 843 867 920 1014 1126 1213 1587 1605 3236 3310 3776 3780 3783 3785 3790", "B3LYP-D4_atoms_Å": "Nb 0.000 0.000 0.000; O 0.555 0.924 1.684; S 0.768 0.661 3.220; O -0.539 0.198 3.714; O 1.191 1.920 3.796; O 1.788 -0.395 3.293; O -1.443 -0.857 1.458; O -1.245 1.298 -0.523; O 1.352 -1.545 0.918; O 1.475 0.554 -1.019; O -0.585 -1.464 -1.028; H -1.611 -1.814 1.456; H -1.300 -0.579 2.405; H -2.166 1.267 -0.832; H 1.062 -2.472 0.912; H 1.657 -1.333 1.839; H 2.393 0.246 -1.092; H -0.970 -2.327 -0.804", "forms_compared_with_outer_waters": {"about": "Each is from its own search, and as DFT left it. Their free energies are by ωB97M-V and the learned potential's vibrations, and are unsure by about 10 kJ/mol. ", "forms": [{"form": "[Nb(SO₄)(OH)₃(H₂O)₂]", "spin": "singlet", "shape": "octahedral", "donors": {"sulfuryl O of SO₄": 1, "H₂O": 2, "OH": 3}, "free_energy_kJ_per_mol": 0}, {"form": "[NbO(SO₄)(OH)(H₂O)₃]", "spin": "singlet", "shape": "pentagonal bipyramidal", "donors": {"sulfuryl O of SO₄": 2, "OH": 1, "H₂O": 3, "O": 1}, "free_energy_kJ_per_mol": 1}]}, "its_clusters_with_outer_waters": [{"hydrogen_bonds_given_to_the_outer_waters": 5, "hydrogen_bonds_taken_from_them": 4, "ωB97M-V_charge_on_them_e": 0.35, "B3LYP-D4_bonds_to_the_centre_Å": {"sulfuryl O of SO₄": [2.062], "OH": [1.85, 1.877, 1.894], "H₂O": [2.189, 2.232]}, "ωB97M-V_chemical_potential_less_that_with_no_outer_waters_kJ_per_mol": -28.8}], "the_first_cluster's_B3LYP-D4_atoms_Å": "Nb 0.000 0.000 0.000; O 0.546 1.195 1.589; S 0.911 1.131 3.088; O -0.259 0.536 3.774; O 1.185 2.485 3.526; O 2.083 0.238 3.188; O -1.307 -0.770 1.578; O -1.378 1.188 -0.459; O 1.439 -1.336 1.062; O 1.339 0.526 -1.164; O -0.522 -1.598 -0.872; H -2.172 -1.273 1.500; H -1.241 -0.370 2.466; H -2.169 1.423 0.113; H 1.034 -2.173 1.436; H 1.892 -0.898 1.822; H 2.116 0.064 -1.640; H -1.001 -2.398 -0.488; O -2.367 -5.827 -1.281; H -2.823 -5.591 -2.105; H -2.969 -6.447 -0.840; O -5.220 -0.286 0.391; H -5.247 -0.358 -0.575; H -4.639 0.492 0.576; O 0.230 -3.453 2.113; H 0.743 -4.265 2.246; H -0.477 -3.674 1.454; O -3.561 -2.116 1.529; H -3.686 -2.055 2.505; H -4.228 -1.514 1.112; O 1.490 -2.938 -2.293; H 1.784 -3.662 -1.720; H 0.770 -2.493 -1.790; O -1.717 -3.656 0.247; H -1.997 -4.433 -0.297; H -2.520 -3.271 0.665; O -0.677 -2.183 4.459; H -0.455 -1.244 4.291; H -0.413 -2.648 3.633; O 2.232 -1.918 5.045; H 2.226 -1.153 4.435; H 1.299 -2.200 5.053; O -3.040 1.107 3.721; H -3.262 0.167 3.913; H -2.070 1.139 3.843; O -3.378 -1.661 4.215; H -3.894 -2.015 4.955; H -2.440 -1.936 4.377; O 3.166 -0.808 -2.390; H 2.672 -1.670 -2.375; H 3.954 -0.949 -1.843; O -3.458 1.705 1.113; H -3.781 2.619 1.089; H -3.295 1.497 2.076"}], "run_times": ["a search by a learned potential (OrbMol-v2, with a cheap continuum), with single points by B3LYP-D4 in C-PCM water in PySCF, 3 runs (3 to 17 atoms): 18 to 141 s each on 8 vCPUs (AMD EPYC).", "relaxation of the likeliest forms by B3LYP-D4 in C-PCM water, in PySCF, 8 runs (14 to 21 atoms): 191 to 778 s each on 8 vCPUs (AMD EPYC, Intel Xeon).", "a search by a learned potential (OrbMol-v2, with a cheap continuum), with single points and forces by B3LYP-D4 in C-PCM water in PySCF (17 atoms): 160 s on 8 vCPUs (Intel Xeon).", "relaxation of the likeliest forms by B3LYP-D4 in C-PCM water, in PySCF, 3 runs (3 to 6 atoms): 17 to 54 s each on 4 vCPUs (AMD EPYC).", "vibrations by B3LYP-D4 in C-PCM water, in PySCF, 7 runs (3 to 11 atoms): 5 to 382 s each on 4 vCPUs (AMD EPYC, Intel Xeon).", "def2-TZVPD single points in PySCF, in four functionals in SMD water, and in ωB97M-V also in C-PCM and a vacuum, 32 runs (3 to 21 atoms): 11 to 1,121 s each on 4 vCPUs (AMD EPYC, Intel Xeon).", "vibrations by B3LYP-D4 in C-PCM water, in PySCF, 8 runs (14 to 18 atoms): 146 to 519 s each on 16 vCPUs (AMD EPYC).", "a search for forms with more bound waters by a learned potential (OrbMol-v2, with a cheap continuum), with single points by B3LYP-D4 in C-PCM water in PySCF, 2 runs (17 atoms): 49 to 50 s each on 8 vCPUs (AMD EPYC).", "a search of outer waters by a learned potential (OrbMol-v2, with a cheap continuum), 14 runs (42 to 54 atoms): 322 to 1,132 s each on 32 vCPUs (AMD EPYC, Intel Xeon).", "relaxation with outer waters by B3LYP-D4 in C-PCM water, in PySCF, 24 runs (42 to 54 atoms): 398 to 2,742 s each on 16 vCPUs (AMD EPYC, Intel Xeon).", "a search of outer waters by a learned potential (OrbMol-v2, with a cheap continuum), with a closed-shell stand-in for the centre, 10 runs (44 to 54 atoms): 739 to 1,689 s each on 32 vCPUs (AMD EPYC, Intel Xeon).", "def2-TZVPD single points in PySCF, in three functionals in SMD water, 10 runs (42 to 50 atoms): 428 to 1,120 s each on 16 vCPUs (AMD EPYC, Intel Xeon).", "vibrations with outer waters by B3LYP-D4 in C-PCM water, in PySCF, 16 runs (42 to 54 atoms): 1,261 to 2,506 s each on 32 vCPUs (AMD EPYC, Intel Xeon).", "a search by a learned potential (OrbMol-v2, with a cheap continuum), with single points by B3LYP-D4 in C-PCM water in PySCF, 4 runs (6 to 24 atoms): 53 to 543 s each on 16 vCPUs (AMD EPYC).", "a search by a learned potential (OrbMol-v2, with a cheap continuum), with single points and forces by B3LYP-D4 in C-PCM water in PySCF, 5 runs (17 to 24 atoms): 234 to 809 s each on 16 vCPUs (AMD EPYC).", "def2-TZVPD single points in PySCF, in three functionals in SMD water, 4 runs (54 atoms): 698 to 996 s each on 32 vCPUs (AMD EPYC)."]}